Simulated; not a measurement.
{"title": "A matched pair for the selective deposition of Co: Co(CO)₃(NO), with BuSH as the inhibitor, on Cu(111) and on SiO₂", "precursor": "Co(CO)₃(NO) [tricarbonyl(nitrosyl)cobalt]", "inhibitor": "BuSH [butanethiol]", "co-reactant": "H₂ [hydrogen]", "series": ["Selective deposition: Co(CO)₃(NO) [tricarbonyl(nitrosyl)cobalt], after BuSH [butanethiol], on two surfaces. The first is each member in turn, and the second is amorphous SiO₂ with 4.1 OH per nm²", "Selective deposition: each precursor, after BuSH [butanethiol], on two surfaces. The first is bare Cu(111), and the second is amorphous SiO₂ with 4.1 OH per nm²"], "method": "Plane-wave PAW DFT, on periodic slabs. Learned potentials quenched any glass and proposed the poses and paths, and r²SCAN+rVV10 refined the lowest, so it gives the structures, bond lengths and charges. The other functionals' energies are single points on those structures, with hybrids only where the slab has a gap. A lower pose or path may exist, and only a few sorts of first reaction were searched. On a layer those were up to three sorts at what is left of the surface, and one attack on the inhibitor.", "known_errors": "Such calculations failed our test of whether they predict a measured selectivity. A kinetic rule, which we fixed beforehand, turned their energies into a call of growth on one surface, on the other, or with no selectivity. It was right for 22 of 50 published cases (44%), where always saying “no selectivity” is right for 25. Of the 25 selective cases it got 6 and had 3 backwards, and it called 9 of the other 25 selective. Where all the functionals agreed it was right for 19 of 38. On 24 further cases it got 11, as does that same guess. This tests the slabs, the energies and that rule together, and says nothing of any one energy's accuracy. The simpler comparisons of rates that are given here weren't tested themselves, and neither they nor the methods' agreement should be read as a forecast of whether or where a film grows. Each surface is one small, ideal patch, which is taken to stay as it is. A rate is that of the most reactive site that was found, however scarce, so a face with few such sites can seem as reactive as one with many. Steps, grain boundaries, dirt, later reactions, the precursor's decomposition in the gas and the growth of nuclei are left out, so a ratio of first steps' rates isn't a film's selectivity. This method's transition states missed our check against measurements: r²SCAN+rVV10 put 18 of 19, mostly of small molecules on silicon and metals, lower against the gas than experiments do, and was off by 0.38 eV on average (76% of their mean size, or 3.7 decades in a rate at 250 °C), and rev-vdW-DF2 by 0.30 eV (59%). A second check judged r²SCAN+rVV10's mean errors by pass marks that we fixed beforehand. Its measurements are mostly of small molecules, and its desorptions mostly of weakly bound ones, near 200 K. The 55 free-energy barriers to desorption from metals were 22% off, mostly too high, which passes, but is no better than guessing one value for all (rev-vdW-DF2 was 30% off, mostly too low, and misses). Without Au and Ag r²SCAN+rVV10's error is 32%, which would miss. The 31 on bare oxides and graphite were 18% off, which passes (rev-vdW-DF2 was 29% off, and misses). The 20 prefactors of desorption were 1.5 decades off, mostly too high, which only just passes, but is no better than guessing one value for all. The 16 free-energy barriers to a first reaction on metals were 26% off, mostly too low, which misses (rev-vdW-DF2 was 26% off, mostly too low, and misses). The 14 free-energy barriers to a layer's decomposition on metals were 51% off, mostly too high, which misses, and is no better than guessing one value for all (rev-vdW-DF2 was 50% off, and misses). The worst was four times too high, in a perfect layer that left its fragments no free site, and 3 more layers gave no value. The 10 chances that a precursor reacts at a collision were 4.2 decades off, too high in 8, which misses, and is no better than guessing one value for all (rev-vdW-DF2 was 4.0 decades off, too high in 8, and misses). About half of those references are our estimates from the dose that saturates a face, whereas the calculation is for its best site. The 12 chances that H₂ or CH₄ reacts at a collision with a metal were 1.6 decades off, too high in 12, which passes (rev-vdW-DF2 was 1.0 decades off, too high in 10, and passes). The 43 full layers' densities were 27% off, which misses. On metals the outcome was right for 42 of 43 molecules that react on heating, and 18 of 27 that leave whole, which misses. Another 5 of its slowest cases hadn't ended. No rate was checked for a precursor of Mo, Ru or Hf, on a native oxide, or for any precursor on a layer. The SiO₂ slab isn't in its lowest form. The values here count from the slab as it was prepared, unless they say otherwise.", "definitions": "Energies are electronic ones, in eV, with no zero-point term. A binding energy, a top and a reaction energy count from the surface and the molecule apart, and are negative where they lie lower. A reaction's top is its highest saddle, or what stands in for one, and its products may lie higher still. Its barrier is that top above the whole molecule's bound state, as it's given. No barrier was searched between that state and the gas or a path's start, so the desorption barrier is taken as the binding's size. A reaction's values are those of the site where its path was followed, and its product may lie lower at another. A table of the fastest reaction's rates takes each method's own fastest at each temperature. But on a layer each reaction's way in from the gas was followed too, and gives the top where it's the harder step. A layer's loss counts from the intact layer, with any co-reactant apart. It's that of one of the better-held molecules, so a weaker one may go sooner, and the last ones later. A method that has no value for it is given r²SCAN+rVV10's in the fates. Those and the uptakes are a freshly dosed layer's, before any co-reactant. A star marks what is bound to the surface, and ·H a molecule or ligand that has taken up a hydrogen.", "rates": {"about": "Rates are by transition-state theory, from each named method's energies on r²SCAN+rVV10's structures, with a value for each temperature. The spread is the range of the methods' logarithms. rev-vdW-DF2 and optB88-vdW are close kin, so their agreement shows little. Gases are ideal, with their translation, rigid rotation, symmetry number and spin. Calculated vibrations are r²SCAN+rVV10's harmonic ones, of the whole molecule and of the surface's light atoms that it engages. A small imaginary one counts as real, and any under 50 cm⁻¹ is raised to that. Vibrations from the clean face are r²SCAN+rVV10's harmonic ones for the same sort of state without the inhibitor, so they leave out any entropy that crowding takes. Estimated vibrations come from a rule of ours, which turns a gas's rigid motions into soft vibrations and is fitted to calculated ones, so their prefactors are only typical ones. On 919 calculated states, most of them outside that fit, it misses the free energy's thermal part by 12% on average (about 13-fold in a rate at 280 °C), and by far more with bulky ligands, so it's shifted to match a like calculated state where there is one. Every site is taken to cover 0.2 nm², to match the calculated one, to ignore its neighbours and to trap each molecule that strikes it while it's empty. Desorption follows from that by detailed balance. “At once” marks a constant over kT/h, about 10¹³ s⁻¹, where this theory fails and no spread is given. A reaction's rate is how fast an unreacted site is converted for good, if that were its only reaction. A product can fall back until its by-product leaves, or until a further step uses it up, which is assumed to take a second. Only the time that a site spends unreacted is counted, so a rate can exceed that step's. A layer's group that leaves as a molecule counts as lost only once it's in the gas. An H atom that splits off an arriving molecule on a metal is assumed not to return. The rate includes the wait for a molecule, so it can't exceed the collisions, and methods that all reach that limit may still differ on the barrier. Tunnelling, other conformers and a weakly bound molecule's free gliding are left out, so the spread isn't the whole error. These are single steps on an ideal face, and not rates of growth.", "celsius": [150, 250, 350], "pressures_Pa": {"precursor": 10, "inhibitor": 100, "co-reactant": 100}}, "surfaces": {"Cu(111)": {"is": "bare Cu(111)", "work_function_eV": {"r²SCAN+rVV10": 4.93}}, "SiO₂": {"is": "amorphous SiO₂ with 4.1 OH per nm²", "note": "This is one patch of 1.5 nm² of one glass, whose sites differ from each other and from other patches'. It has strained small rings, and hollows about 5 Å deep.", "slab's_band_edges_from_the_vacuum_eV": {"r²SCAN+rVV10": {"highest_filled": -8.15, "lowest_empty": -1.93}, "HSE06-D3(BJ)": {"highest_filled": -9.09, "lowest_empty": -1.75}}}}, "precursor_on_the_clean_surfaces": {"SiO₂": {"cell": "1.45 nm², 101 atoms before the gas, 1×1 k-points and 540 eV", "whole_molecule": {"held_by": "1 hydrogen bond between its O and the face's H", "shortest_distances_Å": {"its O to the face's H": 1.9}, "bader_charge_of_the_bound_molecule_e": 0.01, "binding_energy_eV": {"r²SCAN+rVV10": -0.7, "rev-vdW-DF2": -0.58, "optB88-vdW": -0.87, "HSE06-D3(BJ)": -0.76, "ωB97M-V": -0.69, "spread": "0.29 eV (41%)"}, "vibrations": "calculated", "desorption": {"log10_prefactor_per_second_at_250_C": 17.6, "log10_rate_constant_per_second": {"r²SCAN+rVV10": [10.5, 11.9, 12.8], "rev-vdW-DF2": [12.0, "at once", "at once"], "optB88-vdW": [8.6, 10.3, 11.5], "HSE06-D3(BJ)": [9.9, 11.4, 12.4], "ωB97M-V": [10.6, 12.0, 12.9], "spread": [3.4, null, null]}}}, "fastest_reaction_by_r²SCAN+rVV10_at_250_C": {"equation": "Co(CO)₃(NO) → Co(CO)₂(NO)* + CO", "sort": "loss of its CO to the gas", "lengths_at_its_top_Å": {"Co–C, parting": 2.87, "Co–O, forming": 2.42}, "reaction_energy_with_the_by_product_in_the_gas_eV": {"r²SCAN+rVV10": 0.9, "rev-vdW-DF2": 0.9, "optB88-vdW": 0.66, "HSE06-D3(BJ)": 0.65, "ωB97M-V": 0.47, "spread": "0.43 eV (48%)"}, "desorption_barrier_of_the_by_product_eV": {"r²SCAN+rVV10": 0.12, "rev-vdW-DF2": 0.09, "optB88-vdW": 0.14, "HSE06-D3(BJ)": 0.12, "ωB97M-V": 0.12, "spread": "0.05 eV (42%)"}, "vibrations": "calculated", "log10_prefactor_per_second_at_250_C": 14.4}}}, "inhibitor_on_the_clean_surfaces": {"Cu(111)": {"cell": "0.88 nm², 64 atoms before the gas, 4×4 k-points and 510 eV", "whole_molecule": {"held_by": "1 bond between its S and the face's Cu", "shortest_distances_Å": {"its S to the face's Cu": 2.34}, "bader_charge_of_the_bound_molecule_e": 0.05, "binding_energy_eV": {"r²SCAN+rVV10": -1.14, "rev-vdW-DF2": -0.9, "optB88-vdW": -1.0, "spread": "0.24 eV (21%)"}, "vibrations": "calculated", "desorption": {"log10_prefactor_per_second_at_250_C": 17.3, "log10_rate_constant_per_second": {"r²SCAN+rVV10": [4.6, 7.0, 8.7], "rev-vdW-DF2": [7.4, 9.3, 10.6], "optB88-vdW": [6.3, 8.4, 9.9], "spread": [2.8, 2.3, 1.9]}}}, "fastest_reaction_by_r²SCAN+rVV10_at_250_C": {"equation": "BuSH → SBu* + H*, by S–H scission", "doubts": ["Some of these results are doubtful; see the notes after them."], "sort": "scission of its S–H bond", "lengths_at_its_top_Å": {"S–H, parting": 1.67}, "bader_charge_of_the_gas's_atoms_at_its_end_e": -0.68, "vibrations": "calculated", "log10_prefactor_per_second_at_250_C": 13.1, "notes_on_the_results": {"doubts": ["Its reaction energy is that of a lower form of the product, to which no way was calculated."]}}, "other_reactions": [{"equation": "BuSH → SH* + C₄H₉*", "doubts": ["Some of these results are doubtful; see the notes after them."], "notes_on_the_results": {"doubts": ["At 250 °C its product mostly falls back.", "Its reaction energy is that of a lower form of the product, to which no way was calculated."]}}]}, "SiO₂": {"cell": "1.45 nm², 101 atoms before the gas, 1×1 k-points and 540 eV", "whole_molecule": {"held_by": "2 hydrogen bonds between its S and the face's H", "shortest_distances_Å": {"its S to the face's H": 2.17}, "bader_charge_of_the_bound_molecule_e": 0.09, "binding_energy_eV": {"r²SCAN+rVV10": -0.94, "rev-vdW-DF2": -0.9, "optB88-vdW": -1.14, "HSE06-D3(BJ)": -1.03, "ωB97M-V": -0.94, "spread": "0.24 eV (26%)"}, "vibrations": "calculated", "desorption": {"log10_prefactor_per_second_at_250_C": 17.4, "log10_rate_constant_per_second": {"r²SCAN+rVV10": [7.6, 9.5, 10.8], "rev-vdW-DF2": [8.1, 9.9, 11.1], "optB88-vdW": [5.2, 7.5, 9.1], "HSE06-D3(BJ)": [6.5, 8.6, 10.0], "ωB97M-V": [7.6, 9.5, 10.8], "spread": [2.9, 2.4, 2.0]}}}, "fastest_reaction_by_r²SCAN+rVV10_at_250_C": {"equation": "OH* + BuSH → SBu* + H₂O", "sort": "condensation of its S–H with the face's O–H group", "lengths_at_its_top_Å": {"S–H, parting": 1.68, "Si–O, parting": 1.74, "H–O, forming": 1.16, "Si–S, forming": 2.47}, "desorption_barrier_of_the_by_product_eV": {"r²SCAN+rVV10": 0.2, "rev-vdW-DF2": 0.06, "optB88-vdW": 0.13, "HSE06-D3(BJ)": 0.06, "ωB97M-V": 0.17, "spread": "0.14 eV (70%)"}, "vibrations": "calculated", "log10_prefactor_per_second_at_250_C": 11.9}, "other_reactions": [{"equation": "BuSH → SBu* + H*, by S–H scission, opening one of the face's Si–O bonds", "notes_on_the_results": {"doubts": ["At 250 °C its product mostly falls back.", "A path with a saddle 0.12 eV lower was passed over, for its poorer product or its other stages."]}}]}}, "inhibitor_layers": {"Cu(111)": {"form": "a layer of C₄H₉S from BuSH, held by S–Cu bonds (BuSH → C₄H₉S* + ½ H₂)", "molecules_in_the_cell": 9, "molecules_per_nm2": 6.1, "height_Å": 7.9, "bonds_to_the_face": {"S–Cu": {"for_each_molecule": 3.0, "mean_Å": 2.31}}, "share_of_the_face_hidden_from_above": 0.97, "widest_opening_from_above_Å": 0.4, "widest_opening_with_one_missing_Å": 2.2, "energy_of_adding_the_first_eV": {"r²SCAN+rVV10": -1.59, "rev-vdW-DF2": -1.2, "optB88-vdW": -1.23, "spread": "0.39 eV (25%)"}, "loss_by_heat": {"equation": "C₄H₉S* → C₄H₉* + S*", "doubts": ["Some of these results are doubtful; see the notes after them."], "reaction_energy_eV": {"r²SCAN+rVV10": 1.39, "rev-vdW-DF2": 1.29, "optB88-vdW": 1.25, "spread": "0.14 eV (10%)"}, "vibrations": "calculated and estimated", "log10_rate_of_crossing_its_top_per_molecule_per_second": {"r²SCAN+rVV10": [-5.1, -1.6, 0.7], "rev-vdW-DF2": [-3.7, -0.5, 1.7], "optB88-vdW": [-3.4, -0.3, 1.9], "spread": [1.7, 1.3, 1.2]}, "notes_on_the_results": {"doubts": ["By r²SCAN+rVV10 at 250 °C its product mostly falls back, so its rate of crossing is an upper limit on its decomposing by this path.", "In C₄H₉S* → C₄H₉* + S* nothing was followed to the gas. Its products lie where the path ended, which may be far above their lowest places. So the molecule may decompose nearly as fast as it crosses that top."]}}, "loss_by_H₂": {"equation": "C₄H₉S* + H₂ → BuSH + H*", "reaction_energy_with_the_by_product_in_the_gas_eV": {"r²SCAN+rVV10": 1.69, "rev-vdW-DF2": 1.47, "optB88-vdW": 1.7, "spread": "0.23 eV (14%)"}, "the_same_with_the_product_settled_to_a_lower_form_which_the_rates_do_not_use_eV": {"r²SCAN+rVV10": 1.4, "rev-vdW-DF2": 1.22, "optB88-vdW": 1.45, "spread": "0.23 eV (16%)"}, "vibrations": "calculated", "notes_on_the_results": {"doubts": ["This is of H₂'s binding. No bound state of the whole molecule was found."]}}}, "SiO₂": {"form": "a layer of C₄H₉S from BuSH, held by S–Si bonds, in place of some of the face's OH (BuSH + OH* → C₄H₉S* + H₂O)", "molecules_in_the_cell": 5, "molecules_per_nm2": 3.4, "height_Å": 3.5, "bonds_to_the_face": {"S–Si": {"for_each_molecule": 1.0, "mean_Å": 2.11}}, "share_of_the_face_hidden_from_above": 0.94, "widest_opening_from_above_Å": 1.6, "widest_opening_with_one_missing_Å": 2.4, "face's_protons_left_in_the_cell": {"O–H": 1}, "energy_of_adding_the_first_eV": {"r²SCAN+rVV10": 0.24, "rev-vdW-DF2": 0.19, "optB88-vdW": 0.06, "HSE06-D3(BJ)": 0.06, "ωB97M-V": 0.2, "spread": "0.18 eV (75%)"}, "notes_on_the_results": {"doubts": ["By r²SCAN+rVV10 this form wouldn't be taken up in 100 s at 100 Pa and then stay for a second, between 100 and 300 °C, so the layer may not form.", "At 200 °C, with the inhibitor at 100 Pa and what it gives off at 0.1 Pa, this layer's free energy is about 1.7 eV a cell above that of the clean face, by r²SCAN+rVV10 and a lone molecule's thermal terms. So it would fill only with more of the inhibitor, or less of that gas."]}}}, "precursor_on_a_full_layer": {"Cu(111)": {"note": "These take the layer as given, though r²SCAN+rVV10 doesn't show it to stay at 350 °C.", "cell": "1.48 nm², with 234 atoms in the slab and its layer, 2×2 k-points and a cutoff of 540 eV", "not_searched": ["The clean face's reaction Co(CO)₃(NO) → O* + C₃CoNO₃* wasn't searched here."], "whole_molecule": {"held_by": "no bond or hydrogen bond, going by distances", "shortest_distances_Å": {"its O to an inhibitor's H": 2.78}, "height_of_its_Co_above_the_undisturbed_layer's_highest_heavy_atom_Å": 3.8, "bader_charge_of_the_bound_molecule_e": -0.11, "binding_energy_eV": {"r²SCAN+rVV10": -0.31, "rev-vdW-DF2": -0.29, "optB88-vdW": -0.44, "spread": "0.15 eV (48%)"}, "vibrations": "estimated", "desorption": {"log10_rate_constant_per_second": {"r²SCAN+rVV10": ["at once", "at once", "at once"], "rev-vdW-DF2": ["at once", "at once", "at once"], "optB88-vdW": [12.8, "at once", "at once"]}}}}, "SiO₂": "It wasn't calculated, since this layer isn't shown to stay at any of these temperatures, by any of the methods."}, "precursor_on_a_layer_with_one_molecule_missing": {"Cu(111)": {"note": "These take the layer as given, though r²SCAN+rVV10 doesn't show it to stay at 350 °C.", "cell": "1.48 nm², with 220 atoms in the slab and its layer, 2×2 k-points and a cutoff of 540 eV", "not_searched": ["The clean face's reaction Co(CO)₃(NO) → O* + C₃CoNO₃* wasn't searched here."], "whole_molecule": {"held_by": "no bond or hydrogen bond, going by distances", "shortest_distances_Å": {"its O to an inhibitor's H": 2.65}, "height_of_its_Co_above_the_undisturbed_layer's_highest_heavy_atom_Å": 1.5, "bader_charge_of_the_bound_molecule_e": -0.09, "binding_energy_eV": {"r²SCAN+rVV10": -0.49, "rev-vdW-DF2": -0.41, "optB88-vdW": -0.64, "spread": "0.23 eV (47%)"}, "vibrations": "estimated", "desorption": {"log10_rate_constant_per_second": {"r²SCAN+rVV10": [12.3, "at once", "at once"], "rev-vdW-DF2": ["at once", "at once", "at once"], "optB88-vdW": [10.4, 11.6, 12.4]}}}, "fastest_reaction_by_r²SCAN+rVV10_at_250_C": {"equation": "[C₄H₉S]* + Co(CO)₃(NO) → [C₄H₉S]Co(CO)₂(NO)* + CO, where the inhibitor's group is in square brackets", "sort": "an attack at a lone pair of the inhibitor's S", "lengths_at_its_top_Å": {"Co–C, parting": 2.44, "Co–S, forming": 2.35}, "reaction_energy_with_the_by_product_in_the_gas_eV": {"r²SCAN+rVV10": 0.59, "rev-vdW-DF2": 0.94, "optB88-vdW": 0.8, "spread": "0.35 eV (59%)"}, "desorption_barrier_of_the_by_product_eV": "The products lie under 0.1 eV higher apart than where the path ended, which may be a strained state.", "vibrations": "estimated", "log10_prefactor_per_second_at_250_C": 12.5}, "other_reactions": [{"equation": "Co(CO)₃(NO) → Co(CO)₃* + NO*", "r²SCAN+rVV10": {"reaction_energy_eV": 0.8}, "notes_on_the_results": {"doubts": ["It rises to its products, with no saddle.", "At 250 °C its product mostly falls back."]}}]}, "SiO₂": "It wasn't calculated, since this layer isn't shown to stay at any of these temperatures, by any of the methods."}, "comparison": {"about": "These are calculated steps on ideal slabs, and no forecast of whether or where a film grows, even where the methods agree. A rule that we built on such steps called 22 of 50 published cases of selective deposition rightly (44%), where always saying “no selectivity” gets 25. What follows comes from the same states as the rates above. The precursor's uptake is how often an empty site gains it for at least a second. Where the bound molecule stays that long, every collision is assumed to count, less any that a calculated saddle before that state turns back. Otherwise it's the collisions times the chance of its likeliest reaction that leaves its central atom there. It has a range where a product can fall back or carry that atom off, or where the whole molecule, if it ignored its neighbours, would fill most sites but leaves within a second, as the further step that uses that state up takes a second or no time. Where r²SCAN+rVV10 has a by-product leave within that second, its calculated exit is the further step, and gives no range. By our own criterion the inhibitor stays where a lone molecule takes the layer's form within 100 s at 100 Pa, and then can't return to the gas within a second. A form that loses an H to a metal, or an acidic one to a bare metallic nitride's N or a metal's adsorbed O (whose hop to the metal is assumed), stays instead unless it's over 0.2 eV uphill in free energy, with that H adsorbed or gone as H₂ at 0.1 Pa, and always where we lack the H's energy. The layer is then taken to be complete, unless heat removes one of its molecules, or takes one over the top of a scission on a metal (other than a β hydrogen's), within a second, which may only thin it, and the precursor then has no rate. Nor has it where a form that wouldn't last crosses such a top, or loses one of two fragments other than H, sooner than it returns to the gas. Otherwise, where no form stays the surface is taken to be clean, though a few molecules may still break there, and where only another form does, whose layer wasn't calculated, the precursor has no rate. A layer is full by our own cut-off on what a further molecule gains, and a missing molecule's site is as it was before the inhibitor came. Further bonds, cross-links and reactions of a molecule's leftover ligands are left out, and only a few sorts of loss were searched. A form that has given off a by-product is assumed not to return, though on a hydroxylated oxide it might, by taking a neighbouring OH's proton.", "the_inhibitor's_fate": {"Cu(111)": {"r²SCAN+rVV10": ["stays", "stays", "may decompose"], "rev-vdW-DF2": ["stays", "stays", "may decompose"], "optB88-vdW": ["stays", "stays", "thins or decomposes"]}, "SiO₂": {"r²SCAN+rVV10": ["reacts too slowly to stay", "reacts too slowly to stay", "reacts too slowly to stay"], "rev-vdW-DF2": ["reacts too slowly to stay", "reacts too slowly to stay", "reacts too slowly to stay"], "optB88-vdW": ["reacts too slowly to stay", "reacts too slowly to stay", "reacts too slowly to stay"], "HSE06-D3(BJ)": ["reacts too slowly to stay", "reacts too slowly to stay", "reacts too slowly to stay"], "ωB97M-V": ["reacts too slowly to stay", "reacts too slowly to stay", "reacts too slowly to stay"]}}, "log10_of_the_precursor's_uptake_on_Cu(111)_over_that_on_SiO₂": {"without the inhibitor": {"r²SCAN+rVV10": [14.7, "11.2 to 12.6", "8.7 to 11.0"], "rev-vdW-DF2": ["11.2 to 14.9", "6.4 to 12.0", "3.2 to 10.0"], "optB88-vdW": ["7.3 to 10.7", "3.3 to 8.8", "0.5 to 7.2"], "spread": [7.4, 7.9, 8.2]}}, "at_250_C": {"the inhibitor": "By r²SCAN+rVV10, on Cu(111) the inhibitor stays, and on SiO₂ it reacts too slowly to stay. On Cu(111) heat breaks up a better-held molecule of the layer in very roughly 10^2 s (C₄H₉S* → C₄H₉* + S*, +1.4 eV), though its fragments lie so high, where its path ended, that they would nearly always rejoin. What that leaves can differ from the calculated gap.", "without the inhibitor": "By r²SCAN+rVV10, on Cu(111) the precursor is taken up by reacting (Co(CO)₃(NO) → O* + C₃CoNO₃*), at about 10^3 s⁻¹, or at about 10^4 s⁻¹ if the product of another path (Co(CO)₃(NO) → Co(CO)₂(NO)* + CO*), which can fall back, is used up at once. On SiO₂ the precursor is taken up by reacting (Co(CO)₃(NO) → Co(CO)₂(NO)* + CO), at about 10^-8 s⁻¹. Its calculated uptake is at least tenfold faster on Cu(111) by all 3 methods."}}, "run_times": {"about": "Measured hours of all the calculations that this pair draws on, most of which other records share. A card is a GPU.", "programs": ["dft", "dft", "PET-MAD-S 1.6.0", "dft-python", "simple-dftd3 1.7"], "r²SCAN+rVV10": {"core_hours": 2144.74}, "rev-vdW-DF2": {"core_hours": 237.54}, "optB88-vdW": {"core_hours": 270.91}, "HSE06-D3(BJ)": {"core_hours": 18.09, "card_hours": 0.09}, "ωB97M-V": {"core_hours": 111.64, "card_hours": 0.16}, "searches, and other runs": {"core_hours": 900.8, "card_hours": 0.23}}}